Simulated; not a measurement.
{"formula": "Zr2RuPtBi2", "space_group": "I-42d", "property": "relaxed structure and formation energy", "method": {"name": "r²SCAN", "program": "dft", "known_error": "On compounds other than oxides and halides in our tests, it missed measured formation enthalpies by 0.06 eV per atom and volumes by 1.6% on average. Its competing phases and elements may have used one too. Put on one zero, their energies agreed within 0.13 meV per atom in nine of ten, but about one magnetic run in fifty ended in another state."}, "notes": ["A learned potential took the relaxation's first steps, and DFT finished it. No distortion of lower symmetry was looked for, except any that an order of spins or orbitals brings, so the crystal may be unstable against one.", "The values with spin–orbit coupling rest on a further run, with no atom moved. All the others leave it out. In our tests on four compounds of Pb, formation energies lay 0.12 eV per atom below measured enthalpies on average without the coupling, and 0.03 below with it.", "The hull is built from a list of measured and predicted phases of these elements, in the same method. Most of those were relaxed by a learned potential and then loosely by DFT, which in a few left the potential's cell as it was.", "In our tests the cohesive energies of 22 transition metals missed by 0.4 eV per atom on average, and a compound carries its elements' errors in proportion.", "Without spin–orbit coupling, which lowers free atoms of Tl, Pb, Bi and Po, the cohesive energy is too high.", "Our list of phases has no other structure of this formula, so none was compared."], "caution": "Some of these results are doubtful; see the notes after them.", "values": {"formation_energy_eV_per_atom": -0.726, "energy_above_hull_meV_per_atom": 0, "cohesive_energy_eV_per_atom": 5.38, "band_gap_eV": 0.88, "gap_is_direct": true, "least_direct_gap_eV": 0.88, "density_g_per_cm3": 11.08, "volume_Å3_per_atom": 22.4, "magnetic_order": "none", "formation_energy_with_spin_orbit_eV_per_atom": -0.67, "band_gap_with_spin_orbit_eV": 0.8, "least_direct_gap_with_spin_orbit_eV": 0.8, "dimensions_of_bonding": 3, "is_polar": false, "nearest_neighbours_Å": {"Ru–Bi": 2.76, "Zr–Ru": 2.78, "Zr–Pt": 2.81}, "neighbours": {"Zr": "2 Ru at 2.78 Å, 2 Pt at 2.81 Å and 6 Bi at 3.15 to 3.31 Å", "Ru": "4 Bi at 2.76 Å and 4 Zr at 2.78 Å", "Pt": "4 Zr at 2.81 Å and 4 Bi at 2.83 Å", "Bi": "2 Ru at 2.76 Å, 2 Pt at 2.83 Å and 6 Zr at 3.15 to 3.31 Å"}, "lowest_mixture_of_other_formulas": [{"formula": "ZrPt", "space_group": "Cmcm", "share_of_atoms": 0.333, "formation_energy_eV_per_atom": -1.207, "structure_is_from": "the Materials Project"}, {"formula": "ZrRu", "space_group": "Pm-3m", "share_of_atoms": 0.333, "formation_energy_eV_per_atom": -0.72, "structure_is_from": "the Materials Project"}, {"formula": "Bi", "share_of_atoms": 0.333}], "energy_above_that_mixture_meV_per_atom": -84}, "structure": {"cell": {"a": 6.461, "c": 12.878}, "sites": [["Zr", "8d", 0.2462, 0.25, 0.125], ["Ru", "4a", 0, 0, 0], ["Pt", "4b", 0, 0, 0.5], ["Bi", "8d", 0.7591, 0.25, 0.125]], "relaxed_in": "r²SCAN", "before_relaxation": {"source": "a calculated one from the Open Quantum Materials Database", "space_group": "I-42d", "cell": {"a": 6.491, "c": 12.93}, "sites": [["Zr", "8d", 0.2458, 0.25, 0.125], ["Ru", "4a", 0, 0, 0], ["Pt", "4b", 0, 0, 0.5], ["Bi", "8d", 0.7584, 0.25, 0.125]]}}, "notes_on_the_results": {"notes": ["The formation energy is relative to ω-Zr (lower in r²SCAN than its usual form), hcp Ru, fcc Pt and rhombohedral Bi.", "The relaxed crystal is itself among the listed phases, one from OQMD.", "No moments survive from a start with parallel spins.", "The band gap is direct, at Γ.", "Spin–orbit coupling changes the gap little, and narrows the direct gaps little on average, so the bands are taken not to be inverted by it.", "Spin–orbit coupling narrows the gap in r²SCAN little, if at all. In our tests on such compounds of Pb, Bi or Po, that gap was typically 20 to 30% narrower than HSE06's, which may itself be too wide."]}, "run_times": {"relaxation_and_ground_state": ["The learned potential PET-MAD, first guess at the structure, which DFT may not use (12 atoms): 9 s on 4 vCPUs (Intel Xeon).", "r²SCAN single point, 4 runs (12 atoms): from 9 s (75 k-points) to 25 s (128 k-points) on 4 vCPUs (AMD EPYC), summing to 64 s.", "r²SCAN relaxation (12 atoms, 75 k-points, 5 steps): 25 s on 4 vCPUs (AMD EPYC).", "r²SCAN single point with band energies (12 atoms, 5×5×5 k-mesh, bands at 61 k-points): 13 s on 16 vCPUs (AMD EPYC).", "r²SCAN single point with band energies (12 atoms, 5×5×5 k-mesh, bands at 3 k-points): 20 s on 4 vCPUs (AMD EPYC).", "r²SCAN+SOC single point with band energies, 2 runs (12 atoms, 75 k-points): 21 s (bands at 7 k-points) and 31 s (with a search for the band edges over many further k-points) on 16 vCPUs (AMD EPYC).", "Together these used 25 vCPU-minutes."]}}